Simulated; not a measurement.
{"formula": "Ba2Sb3", "space_group": "P2_1/c", "property": "Mössbauer parameters", "of": {"nucleus": "121Sb"}, "method": {"name": "r²SCAN+rVV10", "program": "dft", "known_error": "In our tests its isomer shifts missed 16 measured ones by 0.5 mm/s on average, and its quadrupole couplings missed 83 measured ones of various elements, three of them Sb's, by 10% in the median."}, "notes": ["The parameters are for atoms at rest. Velocities are for the γ ray of 37.13 keV. The coupling is eQVzz, for the ground level's tabulated quadrupole moment Q of −543 mb (Stone, IAEA, INDC(NDS)-0833, 2021). A site's number counts its element's sites in the structure's order.", "The isomer shift is against InSb, from the density at the nucleus by a straight line that is fitted to the measured shifts of 16 sites. In our tests that line put InSb itself at +0.47 mm/s, and not at zero. How well it ranks similar crystals hasn't been tested.", "Spin–orbit coupling is left out, which can move the gradients at and beside Sb. In our tests it moved some heavy elements' by next to nothing, and Bi's in Bi₂Se₃ by over half.", "The remaining notes are on the crystal's structure and ground state.", "Without spin–orbit coupling, a narrow gap in r²SCAN+rVV10 of a compound of Sb, Te, Hg or Tl can be too wide as well as too narrow."], "caution": "The crystal's structure or ground state is in some doubt; see the notes after the results.", "values": {"sites": {"Sb1": {"isomer_shift_mm_per_s": -0.45, "quadrupole_coupling_mm_per_s": 18.81, "Vzz_1e21_V_per_m2": -42.9, "asymmetry": 0.34, "Vzz_axis": "at 89° to its shortest bond (to Sb)"}, "Sb2": {"isomer_shift_mm_per_s": -1.02, "quadrupole_coupling_mm_per_s": 18.29, "Vzz_1e21_V_per_m2": -41.7, "asymmetry": 0.59, "Vzz_axis": "at 86° to its shortest bond (to Sb)"}, "Sb3": {"isomer_shift_mm_per_s": -0.1, "quadrupole_coupling_mm_per_s": -18.64, "Vzz_1e21_V_per_m2": 42.5, "asymmetry": 0.25, "Vzz_axis": "towards a neighbouring Sb"}, "Sb4": {"isomer_shift_mm_per_s": -0.17, "quadrupole_coupling_mm_per_s": -18.03, "Vzz_1e21_V_per_m2": 41.1, "asymmetry": 0.31, "Vzz_axis": "towards a neighbouring Sb"}, "Sb5": {"isomer_shift_mm_per_s": -1.3, "quadrupole_coupling_mm_per_s": 19.01, "Vzz_1e21_V_per_m2": -43.3, "asymmetry": 0.56, "Vzz_axis": "at 86° to its shortest bond (to Sb)"}, "Sb6": {"isomer_shift_mm_per_s": -0.41, "quadrupole_coupling_mm_per_s": 18.09, "Vzz_1e21_V_per_m2": -41.3, "asymmetry": 0.4, "Vzz_axis": "at 88° to its shortest bond (to Sb)"}}, "mean_isomer_shift_mm_per_s": -0.57}, "structure": {"cell": {"a": 6.969, "b": 13.516, "c": 15.881, "beta": 90.25}, "sites": [["Ba", "4e", 0.024, 0.2273, 0.2387], ["Ba", "4e", 0.2478, 0.6229, 0.0077], ["Ba", "4e", 0.2514, 0.126, 0.9922], ["Ba", "4e", 0.4731, 0.5246, 0.2446], ["Sb", "4e", 0.0007, 0.0205, 0.6683], ["Sb", "4e", 0.1024, 0.5484, 0.6581], ["Sb", "4e", 0.2416, 0.1162, 0.4197], ["Sb", "4e", 0.2599, 0.6336, 0.4287], ["Sb", "4e", 0.411, 0.7056, 0.6652], ["Sb", "4e", 0.4935, 0.2295, 0.6593]], "relaxed_in": "r²SCAN+rVV10", "starting_structure": "a calculated one from the Materials Project"}, "ground_state": {"method": "r²SCAN+rVV10", "program": "dft", "energy_above_hull_meV_per_atom": 0, "magnetic_order": "none"}, "notes_on_the_results": {"notes": ["By Löwdin's projections, Sb1's valence shell holds 1.59 s and 3.47 p electrons, of which the p orbital along the axis of Vzz holds 1.46 electrons, and the two across it 1.01 each on average; Sb3's valence shell holds 1.60 s and 3.71 p electrons, of which the p orbital along the axis of Vzz holds 0.92 electrons, and the two across it 1.39 each on average; Sb5's valence shell holds 1.65 s and 3.41 p electrons, of which the p orbital along the axis of Vzz holds 1.44 electrons, and the two across it 0.99 each on average. These counts move charge from anions to cations, so they compare only between sites with like neighbours, and to about 0.03 electron. In our tests such counts followed large changes of a gradient, but not always those of about 10%. In a few test crystals an s electron was worth about −19 mm/s of shift, and a p electron +1.", "The remaining notes are on the crystal's structure and ground state.", "Learned potentials relaxed some other structures of this formula and put them higher, and DFT didn't calculate them, so one may still be lower."]}, "run_times": {"this_property": ["r²SCAN+rVV10 single point with electric field gradients (40 atoms, 36 k-points): 62 s on 16 vCPUs (AMD EPYC).", "r²SCAN+rVV10 single point (40 atoms, 36 k-points): 1.7 min on 16 vCPUs (AMD EPYC).", "Together these used 44 vCPU-minutes."]}}